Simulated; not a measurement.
{"formula": "Sb4O2S3", "space_group": "P-1", "property": "electric field gradients and quadrupole couplings", "method": {"name": "r²SCAN+rVV10", "program": "dft", "known_error": "In our tests on 74 crystals, 83 quadrupole couplings of various elements lay typically 10% from the measured ones, and within 25% four times in five, though small ones can be far off."}, "notes": ["The gradients are for atoms at rest. Vzz is the tensor's principal value of largest size. A coupling is the size of eQVzz/h, for the isotope's tabulated quadrupole moment Q (Stone, IAEA, INDC(NDS)-0833, 2021). A site's number counts its element's sites in the structure's order.", "Spin–orbit coupling is left out, which can move the gradients at and beside Sb. In our tests it moved some heavy elements' by next to nothing, and Bi's in Bi₂Se₃ by over half.", "The remaining notes are on the crystal's structure and ground state.", "Without spin–orbit coupling, a narrow gap in r²SCAN+rVV10 of a compound of Sb, Te, Hg or Tl can be too wide as well as too narrow."], "structure": {"cell": {"a": 5.705, "b": 6.989, "c": 11.256, "alpha": 79.12, "beta": 77.74, "gamma": 84.71}, "sites": [["Sb", "2i", 0.1601, 0.4184, 0.1872], ["Sb", "2i", 0.1355, 0.1336, 0.6181], ["Sb", "2i", 0.2838, 0.6651, 0.5367], ["Sb", "2i", 0.3114, 0.2393, 0.9628], ["O", "2i", 0.1081, 0.6478, 0.4056], ["O", "2i", 0.3772, 0.3624, 0.5642], ["S", "2i", 0.0868, 0.7647, 0.0932], ["S", "2i", 0.2748, 0.0618, 0.4038], ["S", "2i", 0.4075, 0.5513, 0.824]], "relaxed_in": "r²SCAN+rVV10", "starting_structure": "a calculated one from the Alexandria database"}, "values": {"sites": {"Sb1": {"Vzz_1e21_V_per_m2": -30.8, "asymmetry": 0.59, "Vzz_axis": "at 73° to its shortest bond (to S)", "isotope": "121Sb", "quadrupole_coupling_size_MHz": 405, "highest_NQR_line_MHz": 115}, "Sb2": {"Vzz_1e21_V_per_m2": -31.8, "asymmetry": 0.6, "Vzz_axis": "at 48° to its shortest bond (to O)", "isotope": "121Sb", "quadrupole_coupling_size_MHz": 418, "highest_NQR_line_MHz": 118}, "Sb3": {"Vzz_1e21_V_per_m2": -30.1, "asymmetry": 0.42, "Vzz_axis": "at 43° to its shortest bond (to O)", "isotope": "121Sb", "quadrupole_coupling_size_MHz": 395, "highest_NQR_line_MHz": 115}, "Sb4": {"Vzz_1e21_V_per_m2": -35.7, "asymmetry": 0.59, "Vzz_axis": "at 76° to its shortest bond (to S)", "isotope": "121Sb", "quadrupole_coupling_size_MHz": 469, "highest_NQR_line_MHz": 133}, "O1": {"Vzz_1e21_V_per_m2": -10.1, "asymmetry": 0.75, "isotope": "17O", "quadrupole_coupling_size_MHz": 6.25, "highest_NQR_line_MHz": 1.72}, "O2": {"Vzz_1e21_V_per_m2": -10.0, "asymmetry": 0.07, "isotope": "17O", "quadrupole_coupling_size_MHz": 6.19, "highest_NQR_line_MHz": 1.86}, "S1": {"Vzz_1e21_V_per_m2": -14.6, "asymmetry": 0.46, "isotope": "33S", "quadrupole_coupling_size_MHz": 24.4, "highest_NQR_line_MHz": 12.6}, "S2": {"Vzz_1e21_V_per_m2": 7.89, "asymmetry": 0.29, "isotope": "33S", "quadrupole_coupling_size_MHz": 13.2, "highest_NQR_line_MHz": 6.72}, "S3": {"Vzz_1e21_V_per_m2": -17.2, "asymmetry": 0.49, "isotope": "33S", "quadrupole_coupling_size_MHz": 28.8, "highest_NQR_line_MHz": 15.0}}}, "ground_state": {"method": "r²SCAN+rVV10", "program": "dft", "energy_above_hull_meV_per_atom": 100, "magnetic_order": "none"}, "notes_on_the_results": {"notes": ["By Löwdin's projections, Sb1's p orbital along the axis of Vzz holds 1.09 electrons, and the two across it 0.76 each on average; Sb2's p orbital along the axis of Vzz holds 0.90 electrons, and the two across it 0.61 each on average; Sb4's p orbital along the axis of Vzz holds 1.17 electrons, and the two across it 0.77 each on average. These counts move charge from anions to cations, so they compare only between sites with like neighbours, and to about 0.03 electron. In our tests such counts followed large changes of a gradient, but not always those of about 10%."]}, "run_times": {"this_property": ["r²SCAN+rVV10 single point with electric field gradients (18 atoms, 108 k-points): 19 s on 16 vCPUs (AMD EPYC).", "r²SCAN+rVV10 single point (18 atoms, 108 k-points): 34 s on 16 vCPUs (AMD EPYC).", "Together these used 14 vCPU-minutes."]}}